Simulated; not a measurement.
{"subject": "Diffusion of one In adatom at a B step (with a triangular microfacet) of Al(111)", "series": ["Adatoms at a B step (with a triangular microfacet) of Al(111), in which the adatom changes", "In adatoms at a B step (with a triangular microfacet) of metals' close-packed faces, in which the substrate's metal changes"], "substrate": "The cell has Al₉₆ and one adatom, in 11.28 × 13.23 Å at 90°, and is 25.3 Å high. It was cut from the fcc crystal (a = 3.990 Å in r²SCAN+rVV10), with close-packed rows along x, and its lowest 48 atoms are held. The slab is the vicinal (3 3 2) face, whose straight steps have no kinks and lie only five or six rows apart. The clean slab was relaxed in each semilocal method, also from one random shake, which found nothing lower by over 0.02 eV. No other reconstruction was tried, whatever the real face does.", "method": {"r²SCAN+rVV10": "Plane-wave PAW in the DFT code, with a cutoff of 450 eV (the middle of a smooth one), 3 × 3 k-points centred on Γ, Gaussian smearing of 0.15 eV extrapolated to zero, and a dipole correction. Sites and saddles were run without spin, unless a test of each found a lower magnetic state. Each site and saddle is converged to 0.03 eV/Å on DFT's own forces, and each saddle's DFT curvature along its path is negative or nearly zero, unless a doubt says otherwise. Forces had an SCF tolerance of 1e-6 eV an atom, which is looser than the default. Each energy had the default, and the program's search for lower electronic states.", "PBEsol": "Converged in the same way at its own lattice constant (+0.6%), with a cutoff of 420 eV. Its points began at r²SCAN+rVV10's, and it had no search of its own for other sites or paths.", "RPBE": "Converged in the same way at its own lattice constant (+1.9%), with a cutoff of 420 eV. r²SCAN+rVV10's points didn't give its barriers, so it had a search of its own, from those paths.", "search": "The learned potential PET-MAD-S v1.6.0, corrected to this case's 39 r²SCAN+rVV10 points, proposed the structures. From 19 unlike places it found 6 sites and traced 5 paths between sites, and 3 exchanges with one surface atom, of which DFT followed the lowest if it came within about 0.6 eV of the hops. Every energy here is DFT's, but which sites a saddle joins, and the stability of each point in other directions, rest on that corrected potential.", "left_out": "The energies have no zero-point or thermal part, and no spin–orbit coupling. The cell is neutral, and the surface has no defects but those named."}, "known_errors": ["Against 5 measured barriers along steps, r²SCAN+rVV10's median error is 35% (0.27 eV), and against 10 measured Ehrlich–Schwoebel barriers it is 0.15 eV (120% of their mean size), with 0.68 eV the worst. PBEsol's are 39% and 136%, and RPBE's 30% and 98%. Always guessing the median measured value would err by 18% and 0.05 eV (44%), so both miss our marks. It was noticed afterwards that one measured descent probably counts from a trap at the step's brink. Counted so, r²SCAN+rVV10's median error falls to 0.10 eV (85%), which still misses. Real steps have kinks, at which descent can be easier. On flat faces, mostly of metals, r²SCAN+rVV10's barriers have a median error of 26% against 87 measurements, which misses our mark of 20%.", "Against 26 measured adsorption energies of metal atoms, nearly all on metals, r²SCAN+rVV10's median error is 26% (0.53 eV; always guessing the measured median gives 15%), and it binds too strongly in 21. That misses our mark of 10%.", "A harder search from other starts, begun on another potential, was made for 7 random cases of this sort (1 slower one had not ended, and may do worse). It changed none of 27 barriers by over 0.03 eV, and 1 more had a value in only one of the searches. Rearranged structures are only met by chance, and it met one over 0.1 eV below the usual search's lowest in none of those cases.", "In 4 random cases at steps, one more layer with a finer k-mesh and more vacuum changed barriers by a mean of 0.02 eV (4% of their mean size) and at most 0.05 eV, and adsorption energies by a mean of 0.01 eV (1% or less of their mean size) and at most 0.01 eV. It changed one case's Ehrlich–Schwoebel barriers by more, from +0.09 to -0.06 eV by a hop, and from -0.07 to -0.16 by exchange. Wider terraces weren't tried. "], "meanings": "An adsorption energy is from the clean slab and the free atom, and is negative where the atom binds. The terrace's hop runs along the step, between the first and second rows behind the edge's own. A barrier for descending counts from the lowest site at the brink, or from the terrace's if the brink has none. An Ehrlich–Schwoebel barrier is the descent's saddle less that of the terrace's hop. In an exchange the adatom takes the place of an atom of the edge, and pushes it out to the step's foot. Exchange on the terrace and along the foot isn't covered, though on some (100) faces it is the terrace's easier move.", "energies_eV": {"barrier for hopping on the terrace": {"r²SCAN+rVV10": 0.053, "PBEsol": 0.04, "RPBE": 0.034}, "barrier for hopping along the step's foot": {"r²SCAN+rVV10": 0.296, "PBEsol": 0.285, "RPBE": 0.21}, "barrier for descending by a hop": {"r²SCAN+rVV10": 0.145, "PBEsol": 0.158, "RPBE": 0.057}, "Ehrlich–Schwoebel barrier, by a hop": {"r²SCAN+rVV10": 0.144, "PBEsol": 0.144, "RPBE": 0.037}, "barrier for descending by exchange": {"r²SCAN+rVV10": 0.192, "PBEsol": 0.137, "RPBE": 0.204}, "Ehrlich–Schwoebel barrier, by exchange": {"r²SCAN+rVV10": 0.191, "PBEsol": 0.122, "RPBE": 0.184}, "energy at the step's foot, from the terrace": {"r²SCAN+rVV10": -0.493, "PBEsol": -0.505, "RPBE": -0.354}, "adsorption energy at the step's foot": {"r²SCAN+rVV10": -2.838, "PBEsol": -2.915, "RPBE": -2.192}}, "agreement_between_methods": ["The barrier for hopping along the step's foot spans 0.086 eV among these 3 methods, or 33% of their mean size.", "The adsorption energy at the step's foot spans 0.723 eV among these 3 methods, or 27% of their mean size.", "Of descent by a hop and descent by exchange, descent by a hop is lower in r²SCAN+rVV10 and RPBE, while descent by exchange is lower in PBEsol.", "They agree on the sign of each energy that more than one of them gives."], "rates_per_second": {"about": "At 25, 100, 250 and 400 °C, for crossing one copy of that saddle from the site that its barrier counts from, by transition-state theory with no tunnelling or recrossing. Every method takes r²SCAN+rVV10's prefactors, which treat the adatom alone, on a held slab, as a quantum harmonic oscillator. The prefactors haven't been checked against measurements, and an error of 0.1 eV in a barrier changes a rate 49-fold at 25 °C and 5.6-fold at 400 °C.", "hopping on the terrace": {"prefactor": "1.1e12, 1.1e12, 1.1e12, 1.1e12 (from vibrations of 1.2, 1.3 and 2.7 THz at the site, and 1.5 and 2.7 THz across the saddle)", "note": "The barrier is under 3 kT from 25 °C in r²SCAN+rVV10, PBEsol and RPBE. The motion is then no longer by separate hops, and the rate is only a scale.", "r²SCAN+rVV10": "1.3e11, 2.0e11, 3.3e11, 4.2e11", "PBEsol": "2.2e11, 3.0e11, 4.4e11, 5.3e11", "RPBE": "2.8e11, 3.7e11, 5.0e11, 5.9e11", "fastest_over_slowest": "2.1, 1.8, 1.5, 1.4"}, "hopping along the step's foot": {"prefactor": "1.6e12, 1.6e12, 1.6e12, 1.6e12 (from vibrations of 1.7, 2.3 and 2.4 THz at the site, and 2.2 and 2.6 THz across the saddle)", "r²SCAN+rVV10": "1.6e7, 1.6e8, 2.2e9, 9.6e9", "PBEsol": "2.4e7, 2.2e8, 2.8e9, 1.2e10", "RPBE": "4.4e8, 2.3e9, 1.5e10, 4.2e10", "fastest_over_slowest": "28, 15, 6.7, 4.4"}, "descending by a hop": {"prefactor": "5.6e11, 5.7e11, 5.7e11, 5.7e11 (from vibrations of 1.0, 1.2 and 2.7 THz at the site, and 2.1 and 2.7 THz across the saddle)", "note": "The barrier is under 3 kT from 25 °C in RPBE, and from 400 °C in r²SCAN+rVV10 and PBEsol. The motion is then no longer by separate hops, and the rate is only a scale.", "r²SCAN+rVV10": "2.0e9, 6.2e9, 2.3e10, 4.6e10", "PBEsol": "1.2e9, 4.2e9, 1.7e10, 3.7e10", "RPBE": "6.1e10, 9.6e10, 1.6e11, 2.1e11", "fastest_over_slowest": "51, 23, 9.4, 5.7"}, "descending by exchange": {"prefactor": "1.1e12, 1.1e12, 1.1e12, 1.1e12 (assumed to be that for hopping on the terrace, so these rates may be tenfold off or more)", "note": "The barrier is under 3 kT from 400 °C in PBEsol. The motion is then no longer by separate hops, and the rate is only a scale.", "r²SCAN+rVV10": "6.0e8, 2.7e9, 1.5e10, 3.9e10", "PBEsol": "5.1e9, 1.5e10, 5.1e10, 1.0e11", "RPBE": "3.8e8, 1.9e9, 1.1e10, 3.1e10", "fastest_over_slowest": "14, 8, 4.4, 3.2"}}, "sites_and_saddles_in_r²SCAN+rVV10": {"terrace site": {"nearest_neighbours_A": "2 Al at 2.91, 1 Al at 2.93", "distance_beyond_the_edge's_row_A": -4.01, "height_over_the_edge's_row_A": 2.4, "most_displaced_atom_of_the_slab": "Al, by 0.07 Å", "adatom's_Hirshfeld_moment_muB": 0.0, "change_in_the_work_function_eV": -0.01, "atoms_around_the_adatom_A": "In 0.00 0.00 0.00; Al 1.47 -0.36 -2.48; Al -1.47 -0.36 -2.48; Al 0.00 2.08 -2.06; Al 0.00 -2.72 -2.89; Al 2.83 2.04 -2.03; Al -2.84 2.04 -2.03"}, "saddle on the terrace": {"energy_over_the_terrace_site_eV": 0.053, "nearest_neighbours_A": "2 Al at 2.88, 1 Al at 3.15", "distance_beyond_the_edge's_row_A": -3.4, "height_over_the_edge's_row_A": 2.43, "most_displaced_atom_of_the_slab": "Al, by 0.11 Å", "adatom's_Hirshfeld_moment_muB": 0.0, "change_in_the_work_function_eV": 0.0, "adatom's_rough_share_of_the_motion_along_the_path": 0.94, "atoms_around_the_adatom_A": "In 0.00 0.00 0.00; Al 0.48 -0.99 -2.66; Al -1.03 1.50 -2.23; Al 1.85 1.41 -2.13; Al -2.35 -0.93 -2.53; Al 0.44 3.80 -1.79"}, "site at the brink": {"energy_over_the_terrace_site_eV": 0.052, "nearest_neighbours_A": "2 Al at 2.93, 1 Al at 2.97", "distance_beyond_the_edge's_row_A": -1.63, "height_over_the_edge's_row_A": 2.44, "most_displaced_atom_of_the_slab": "Al, by 0.06 Å", "adatom's_Hirshfeld_moment_muB": 0.0, "change_in_the_work_function_eV": 0.0, "atoms_around_the_adatom_A": "In 0.00 0.00 0.00; Al -1.47 -0.32 -2.52; Al 1.47 -0.32 -2.52; Al 0.00 2.08 -2.11; Al 0.00 -2.67 -2.88; Al -2.85 2.05 -2.11; Al 2.85 2.05 -2.11"}, "saddle of the descent by a hop": {"energy_over_the_terrace_site_eV": 0.197, "nearest_neighbours_A": "2 Al at 2.81", "distance_beyond_the_edge's_row_A": 0.81, "height_over_the_edge's_row_A": 2.23, "most_displaced_atom_of_the_slab": "Al, by 0.18 Å", "adatom's_Hirshfeld_moment_muB": 0.0, "change_in_the_work_function_eV": -0.04, "adatom's_rough_share_of_the_motion_along_the_path": 0.99, "atoms_around_the_adatom_A": "In 0.00 0.00 0.00; Al 1.58 -0.38 -2.29; Al -1.58 -0.38 -2.29; Al 0.00 -2.67 -2.65; Al 0.00 0.97 -4.23; Al -2.85 -2.77 -2.74; Al 2.85 -2.77 -2.74"}, "saddle of the descent by exchange": {"energy_over_the_terrace_site_eV": 0.243, "nearest_neighbours_A": "1 Al at 2.85, 1 Al at 2.93, 1 Al at 2.95", "distance_beyond_the_edge's_row_A": -0.81, "height_over_the_edge's_row_A": 2.08, "most_displaced_atom_of_the_slab": "Al, by 0.93 Å, with its neighbours 1 Al at 2.63, 1 Al at 2.64, 1 In at 2.85, 1 Al at 2.90, 1 Al at 2.91, 1 Al at 3.05, 1 Al at 3.06 Å", "adatom's_Hirshfeld_moment_muB": 0.0, "change_in_the_work_function_eV": 0.05, "adatom's_rough_share_of_the_motion_along_the_path": 0.24, "atoms_around_the_adatom_A": "In 0.00 0.00 0.00; Al 0.05 2.09 -1.94; Al -1.40 -1.22 -2.27; Al 1.47 -1.20 -2.26; Al -2.71 1.18 -1.90; Al 2.81 1.19 -1.91"}, "site at the step's foot": {"energy_over_the_terrace_site_eV": -0.493, "nearest_neighbours_A": "2 Al at 2.94, 2 Al at 2.98, 1 Al at 3.02", "distance_beyond_the_edge's_row_A": 2.6, "height_over_the_edge's_row_A": 0.25, "most_displaced_atom_of_the_slab": "Al, by 0.09 Å", "adatom's_Hirshfeld_moment_muB": 0.0, "change_in_the_work_function_eV": 0.04, "atoms_around_the_adatom_A": "In 0.00 0.00 0.00; Al -1.46 -2.47 -0.67; Al 1.46 -2.47 -0.67; Al 1.43 1.25 -2.29; Al -1.43 1.25 -2.29; Al 0.00 -1.17 -2.78; Al 2.84 -1.13 -2.73; Al -2.84 -1.13 -2.73; Al 0.00 3.65 -1.94"}, "saddle along the step's foot": {"energy_over_the_terrace_site_eV": -0.197, "nearest_neighbours_A": "1 Al at 2.81, 1 Al at 2.82, 2 Al at 3.36", "distance_beyond_the_edge's_row_A": 2.7, "height_over_the_edge's_row_A": 0.37, "most_displaced_atom_of_the_slab": "Al, by 0.13 Å", "adatom's_Hirshfeld_moment_muB": 0.0, "change_in_the_work_function_eV": -0.01, "adatom's_rough_share_of_the_motion_along_the_path": 0.96, "atoms_around_the_adatom_A": "In 0.00 0.00 0.00; Al 0.00 -2.70 -0.76; Al 0.00 1.23 -2.53; Al -1.40 -1.22 -2.80; Al 1.41 -1.22 -2.80; Al -2.82 1.17 -2.48; Al 2.83 1.17 -2.48; Al -2.84 -2.60 -0.82; Al 2.84 -2.60 -0.82"}}, "clean_surface": {"work_function_eV": {"r²SCAN+rVV10": 4.13, "PBEsol": 4.11, "RPBE": 3.99}}, "free_atom": {"moment_muB": {"r²SCAN+rVV10": 1.0, "PBEsol": 1.0, "RPBE": 1.0}}, "run_times": ["r²SCAN+rVV10 relaxation of a bulk metal in the DFT code (1 atoms): 7 s on 8 vCPUs (AMD EPYC).", "r²SCAN+rVV10 relaxation of a clean slab (96 atoms): 130 s on 16 vCPUs (AMD EPYC).", "search for sites and paths on the learned potential PET-MAD-S v1.6.0 (97 atoms): 459 s on 8 vCPUs (Intel Xeon).", "r²SCAN+rVV10 single points that steer the search in the DFT code, 5 runs (97 atoms): 12 to 14 s each on one H100.", "search for sites and paths on the learned potential PET-MAD-S v1.6.0, corrected to the DFT points so far, 7 runs (97 atoms): 292 to 618 s each on 8 vCPUs (AMD EPYC, Intel Xeon).", "r²SCAN+rVV10 points that settle a minimum, and its search for lower states, in the DFT code, 5 runs (97 atoms): 26 to 42 s each on one H100.", "r²SCAN+rVV10 points that settle a saddle, and its search for lower states, in the DFT code, 5 runs (97 atoms): 27 to 42 s each on one H100.", "r²SCAN+rVV10 single point of a clean slab, with the search for lower states, in the DFT code (96 atoms): 420 s on 16 vCPUs (Intel Xeon Platinum 8488C).", "r²SCAN+rVV10 states of a free atom in the DFT code (1 atoms): 169 s on 8 vCPUs (AMD EPYC).", "r²SCAN+rVV10 single points for the adatom's vibrations in the DFT code, 6 runs (97 atoms): 17 to 24 s each on one H100.", "PBEsol relaxation of a bulk metal in the DFT code (1 atoms): 5 s on 8 vCPUs (AMD EPYC).", "PBEsol relaxation of a clean slab, 2 runs (96 atoms): 25 to 84 s each on 16 vCPUs (AMD EPYC).", "PBEsol single point of a clean slab, with the search for lower states, in the DFT code (96 atoms): 185 s on 16 vCPUs (Intel Xeon 6975P-C).", "PBEsol states of a free atom in the DFT code (1 atoms): 49 s on 8 vCPUs (AMD EPYC).", "PBEsol points that settle a minimum, and its search for lower states, in the DFT code, 3 runs (97 atoms): 25 to 27 s each on one H100.", "PBEsol points that settle a saddle, and its search for lower states, in the DFT code, 5 runs (97 atoms): 24 to 37 s each on one H100.", "RPBE relaxation of a bulk metal in the DFT code (1 atoms): 6 s on 8 vCPUs (AMD EPYC).", "RPBE relaxation of a clean slab, 2 runs (96 atoms): 47 to 169 s each on 16 vCPUs (Intel Xeon, Intel Xeon 6975P-C).", "RPBE single point of a clean slab, with the search for lower states, in the DFT code (96 atoms): 133 s on 16 vCPUs (AMD EPYC).", "RPBE states of a free atom in the DFT code (1 atoms): 86 s on 8 vCPUs (AMD EPYC).", "RPBE points that settle a minimum, and its search for lower states, in the DFT code, 4 runs (97 atoms): 21 to 31 s each on one H100.", "RPBE points that settle a saddle, and its search for lower states, in the DFT code, 5 runs (97 atoms): 26 to 52 s each on one H100.", "RPBE single points that steer the search in the DFT code, 3 runs (97 atoms): 8 to 16 s each on one H100."]}